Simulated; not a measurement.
{"formula": "CsNiCuH6", "space_group": "P312", "property": "relaxed structure and formation energy", "method": {"name": "r²SCAN", "program": "dft", "known_error": "On compounds other than oxides and halides in our tests, it missed measured formation enthalpies by 0.06 eV per atom and volumes by 1.6% on average. Its competing phases and elements may have used any of our builds. Put on one zero, their energies agreed within 0.13 meV per atom in nine of ten, but about one magnetic run in fifty ended in another state."}, "notes": ["A learned potential took the relaxation's first steps, and DFT finished it. No distortion of lower symmetry was looked for, except any that an order of spins or orbitals brings, so the crystal may be unstable against one.", "The hull is built from a list of measured and predicted phases of these elements, in the same method. Most of those were relaxed by a learned potential and then loosely by DFT, which in a few left the potential's cell as it was.", "In our tests the cohesive energies of 22 transition metals missed by 0.4 eV per atom on average, and a compound carries its elements' errors in proportion.", "The formation energy leaves out zero-point energy, which matters with so much hydrogen.", "Our list of phases has no other structure of this formula, so none was compared."], "structure": {"cell": {"a": 4.504, "c": 6.199}, "sites": [["Cs", "1a", 0, 0, 0], ["Ni", "1d", "1/3", "2/3", 0.5], ["Cu", "1f", "2/3", "1/3", 0.5], ["H", "6l", 0.0304, 0.4081, 0.3605]], "relaxed_in": "r²SCAN", "before_relaxation": {"source": "a calculated one from the Alexandria database", "space_group": "P312", "cell": {"a": 4.563, "c": 6.178}, "sites": [["Cs", "1a", 0, 0, 0], ["Ni", "1d", "1/3", "2/3", 0.5], ["Cu", "1f", "2/3", "1/3", 0.5], ["H", "6l", 0.0289, 0.4112, 0.3581]]}}, "values": {"formation_energy_eV_per_atom": -0.103, "energy_above_hull_meV_per_atom": 39, "cohesive_energy_eV_per_atom": 2.69, "band_gap_eV": 0.74, "gap_is_direct": false, "least_direct_gap_eV": 1.34, "density_g_per_cm3": 3.98, "volume_Å3_per_atom": 12.1, "magnetic_order": "none", "dimensions_of_bonding": 3, "is_polar": false, "nearest_neighbours_Å": {"Ni–H": 1.54, "Cu–H": 1.73, "Cs–H": 2.85}, "neighbours": {"Cs": "6 H at 2.85 Å", "Ni": "6 H at 1.54 Å and 3 Cu at 2.60 Å [NiH₆ octahedron, angles 80 to 98°]", "Cu": "6 H at 1.73 Å and 3 Ni at 2.60 Å", "H": "1 Ni at 1.54 Å, 1 Cu at 1.73 Å and 1 Cs at 2.85 Å"}, "lowest_mixture_of_other_formulas": [{"formula": "Cs2NiH6", "space_group": "Fm-3m", "share_of_atoms": 0.429, "formation_energy_eV_per_atom": -0.269, "structure_is_by_analogy": true}, {"formula": "H2", "share_of_atoms": 0.254}, {"formula": "CsNi4H8", "space_group": "Cm", "share_of_atoms": 0.206, "formation_energy_eV_per_atom": -0.131, "structure_is_by_analogy": true}, {"formula": "Cu", "share_of_atoms": 0.111}], "energy_above_that_mixture_meV_per_atom": 39}, "notes_on_the_results": {"notes": ["Through its 6 H, Ni shares edges with 3 Cu. Through its 6 H, Cu shares edges with 3 Ni. That count leaves out Cs.", "The formation energy is relative to bcc Cs, ferromagnetic fcc Ni, fcc Cu and H₂ molecules.", "No moments survive from a start with parallel spins.", "The band gap is indirect, from a point near k = (0, 0, 0.43) to a point near k = (0.33, 0.33, 0.05). The least direct gap lies at a point near k = (0.33, 0.33, 0.05). Here k is in the reciprocal axes of the conventional cell.", "At its size, the gap in r²SCAN is typically 20 to 40% too narrow, by our tests, and can be under half the real one."]}, "run_times": {"relaxation_and_ground_state": ["The learned potential PET-OMat, first guess at the structure, which DFT may not use (9 atoms): 7 s on 4 vCPUs (AMD EPYC).", "r²SCAN single point, 2 runs (9 atoms): 13 s (81 k-points, spin-polarised) and 17 s (384 k-points) on 4 vCPUs (Intel Xeon).", "r²SCAN relaxation (9 atoms, 245 k-points, 7 steps): 11 s on 4 vCPUs (Intel Xeon).", "r²SCAN single point with band energies, 2 runs (9 atoms, 245 k-points): 7 s (bands at 15 k-points) and 23 s (bands at 146 k-points) on 4 vCPUs (Intel Xeon).", "Together these used 5.2 vCPU-minutes."]}}